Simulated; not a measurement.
{"formula": "C12H11F3N6", "space_group": "P-1", "property": "orbital make-up of the electronic states", "method": {"name": "r²SCAN+rVV10, with Löwdin's projections of the states", "program": "our DFT code", "known_error": "In our tests on 61 crystals, our DFT code and VASP agreed within 0.05 eV on a centre and 1 point on a share nine times in ten, but another choice of orbitals often changes a share by 10 to 60% of itself, and typically moves a centre by 0.1 eV, or by 0.3 for an early metal's d and 0.7 for a metal's p."}, "notes": ["Our DFT code projects the states on free atoms' orbitals, made orthogonal by Löwdin's method, and our own script averages over energy, so counts and shares are approximate.", "A shell's centre is the mean energy of the middle 80% of its filled states, over all its element's atoms, and its marks are the means around their 10% and 90% points. Its count includes its share of the bonds, so a formally empty shell has one too.", "What a shell has below the lowest energy that is counted, as in the 2s bands of N, O and F, is left out, so its count can be short.", "Energies are from the valence-band top, and states are counted down to −12 eV. A shell may have gaps between its marks, so its centre is a mean and needn't be a level. Weight in a distant band can pull a mark far out, and the centre too.", "The shares of the highest filled and the lowest empty state are means over any states that are degenerate with them. Those within 0.3 eV can differ, since a flatter band nearby can outweigh that state.", "The rest of the states lies in shells that aren't named, such as most elements' outer s, or in no orbital, as between the atoms.", "The remaining notes are on the crystal's structure and ground state.", "In a crystal of molecules, the gap in r²SCAN+rVV10 was typically 35 to 45% narrower than by G₀W₀ in our tests."], "structure": {"cell": {"a": 8.33, "b": 8.706, "c": 10.106, "alpha": 87, "beta": 78.03, "gamma": 67.63}, "sites": [["C", "2i", 0.0145, 0.2272, 0.1857], ["C", "2i", 0.0189, 0.2275, 0.3244], ["C", "2i", 0.072, 0.1475, 0.76], ["C", "2i", 0.1082, 0.3058, 0.7451], ["C", "2i", 0.1002, 0.662, 0.5703], ["C", "2i", 0.1089, 0.6607, 0.885], ["C", "2i", 0.2345, 0.0218, 0.2247], ["C", "2i", 0.3192, 0.9092, 0.8276], ["C", "2i", 0.3258, 0.9282, 0.6079], ["C", "2i", 0.3918, 0.8618, 0.2013], ["C", "2i", 0.413, 0.346, 0.1682], ["C", "2i", 0.4676, 0.7918, 0.628], ["H", "2i", 0.0071, 0.8589, 0.3115], ["H", "2i", 0.018, 0.5882, 0.2371], ["H", "2i", 0.0014, 0.1383, 0.8618], ["H", "2i", 0.18, 0.3135, 0.6433], ["H", "2i", 0.1842, 0.3137, 0.8184], ["H", "2i", 0.2775, 0.9394, 0.9348], ["H", "2i", 0.2788, 0.9807, 0.5174], ["H", "2i", 0.3273, 0.2963, 0.1325], ["H", "2i", 0.3352, 0.4472, 0.2415], ["H", "2i", 0.4298, 0.3016, 0.4409], ["H", "2i", 0.4851, 0.3902, 0.0827], ["N", "2i", 0.154, 0.0936, 0.1231], ["N", "2i", 0.1613, 0.0945, 0.3475], ["N", "2i", 0.1982, 0.5726, 0.4829], ["N", "2i", 0.2107, 0.5699, 0.9436], ["N", "2i", 0.2356, -0.0014, 0.7336], ["N", "2i", 0.461, 0.7826, 0.7652], ["F", "2i", 0.3479, 0.7346, 0.1727], ["F", "2i", 0.4677, 0.8205, 0.3093], ["F", "2i", 0.4834, 0.1313, 0.9054]], "relaxed_in": "r²SCAN+rVV10", "starting_structure": "a measured one from the Crystallography Open Database"}, "values": {"filled_shells": {"C 2p": {"electrons_per_atom": 2.6, "centre_eV": -4.9, "lower_mark_eV": -9.6, "upper_mark_eV": -1.0}, "H 1s": {"electrons_per_atom": 0.7, "centre_eV": -5.2, "lower_mark_eV": -9.7, "upper_mark_eV": -2.6}, "N 2p": {"electrons_per_atom": 3.4, "centre_eV": -3.6, "lower_mark_eV": -8.3, "upper_mark_eV": -0.9}, "F 2p": {"electrons_per_atom": 5.1, "centre_eV": -5.67, "lower_mark_eV": -9.3, "upper_mark_eV": -3.9}}, "shares_within_0.3_eV_of_the_valence_band_top_percent": {"C 2p": 76, "N 2p": 21, "F 2p": 2, "the rest": 1}, "shares_within_0.3_eV_of_the_conduction_band_bottom_percent": {"N 2p": 50, "C 2p": 46, "the rest": 4}, "shares_of_the_highest_filled_state_percent": {"C 2p": 67, "N 2p": 30, "F 2p": 2, "the rest": 1}, "shares_of_the_lowest_empty_state_percent": {"N 2p": 51, "C 2p": 46, "the rest": 3}}, "ground_state": {"method": "r²SCAN+rVV10", "program": "our DFT code", "energy_above_hull_meV_per_atom": 324, "magnetic_order": "none"}, "notes_on_the_results": {"notes": ["The remaining notes are on the crystal's structure and ground state.", "Its volume ends 6% smaller than in the measured structure from which it began. The calculation leaves out thermal and zero-point expansion."]}, "run_times": {"this_property": ["Our DFT code, r²SCAN+rVV10 single point with density of states (64 atoms, 36 k-points, 336-point k-mesh for the density of states): 5.2 min on 16 vCPUs (Intel Xeon)."]}}